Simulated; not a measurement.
{"formula": "UFeGa5", "space_group": "P4/mmm", "property": "surface energy and work function", "of": {"face": "(0 0 1)", "termination": "half a plane of Fe, with 2 Ga at 1.31 Å beneath it as cut"}, "method": {"name": "r²SCAN on a slab", "program": "dft", "known_error": "In our r²SCAN tests on four faces of Fe and Ni, work functions were 0.25 to 1.0 eV too low, and Fe's mean surface energy matched measurement; other magnets' are untested."}, "notes": ["Its f electrons can settle in other orbitals than the crystal's, which isn't checked directly. In our tests that moved a metal's surface energy by about 0.1 J/m², and made an oxide's far too high.", "The surface stress is rough: in our test on one face of a metal, it went from 0.8 to 1.9 N/m with the mesh and the thickness.", "The moments are sizes, for each element's outermost atoms, however deep those lie. Each is within a sphere whose radius is about 0.4 of its atom's shortest bond, so a change in that bond at the face changes the value by that alone.", "The cut leaves half of one plane on each side, and a face that ends in a whole plane can have very different values.", "The cut breaks 22.2 Fe–Ga (2.49 Å) and 11.1 Ga–Ga (2.62 Å) bonds per nm², for the two new faces together.", "The slab is bare and stoichiometric. A learned potential (PET-OMat) chose its cut and starting positions, from which r²SCAN relaxed it. A reconstruction may have been missed, and no other thickness was tried.", "The values leave out spin–orbit coupling.", "The remaining notes are on the crystal's structure and ground state.", "A partly filled 5f shell has several states in r²SCAN, and a calculation can end in one that is up to 0.1 eV per atom above the lowest, with another gap and another ranking of the magnetic orders. In our tests, r²SCAN's volumes for metals with moments on uranium ran from 4% too small to 7% too large.", "DFT can miss strong correlation in the 5f bands of uranium, so the real states at the Fermi level may be quite different.", "r²SCAN can give a metal moments that are too large, or that the real one lacks, and can choose the wrong order."], "caution": "Some of these results are doubtful; see the notes after them.", "values": {"surface_energy_J_per_m2": 1.58, "work_function_eV": 4.07, "tensile_surface_stress_averaged_over_directions_N_per_m": 0.2, "outer_atoms_move_out_from_slab_middle_A": {"Fe": -0.5}, "moment_within_spheres_of_topmost_atoms_μB": {"Fe": 2.65, "U": 2.21}, "their_moment_within_spheres_in_the_crystal_μB": {"Fe": 2.26, "U": 2.22}}, "structure": {"cell": {"a": 4.249, "c": 6.833}, "sites": [["U", "1a", 0, 0, 0], ["Fe", "1b", 0, 0, 0.5], ["Ga", "1c", 0.5, 0.5, 0], ["Ga", "4i", 0, 0.5, 0.3086]], "relaxed_in": "r²SCAN", "starting_structure": "a calculated one from the Materials Project", "slab": {"atoms": 28, "thickness_A": 13.7, "surface_cell": {"a": 6.01, "b": 6.01, "gamma": 90.0}}}, "ground_state": {"method": "r²SCAN", "program": "dft", "energy_above_hull_meV_per_atom": 0, "magnetic_order": "antiferromagnetic", "kind_of_order_is_decided_in_this_method": false}, "notes_on_the_results": {"notes": ["The slab was started in the crystal's magnetic order, and no other was tried, but the spins of some Fe atoms near a face turned over.", "The remaining notes are on the crystal's structure and ground state.", "The ground state's moments on uranium are the spins alone, without the orbital moments that spin–orbit coupling brings. The real moments on uranium, and their order, may be quite different, and in many such metals they vanish.", "Its orders lie further apart than couplings of spins could put them, mostly by their fillings of the 5f orbitals, so the order is in doubt."]}, "run_times": {"this_property": ["The learned potential PET-OMat, first guess at the structure, which DFT may not use (14 atoms): 8 s on 4 vCPUs (AMD EPYC).", "The learned potential PET-OMat, screening and relaxations of candidate slabs, 3 runs (at most 96 atoms): from 59 s (1 face) to 3.9 min (13 faces) on 16 vCPUs, summing to 6.1 min.", "r²SCAN relaxation in a fixed cell, 3 runs (spin-polarised, cell with vacuum): from 2.1 min (28 atoms, 36 k-points, 12 steps) to 9.8 min (42 atoms, 24 k-points, 10 steps) on 16 vCPUs (AMD EPYC), summing to 18 min.", "r²SCAN single point, 6 runs (spin-polarised): from 24 s (14 atoms, 810 k-points) to 4.5 min (42 atoms, 54 k-points, cell with vacuum) on 16 vCPUs, summing to 12 min.", "Together these used 9.5 vCPU-hours.", "These runs were for 3 cuts of its faces together."]}}